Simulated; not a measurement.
{"formula": "Sr2MnCl6", "space_group": "P2_1/c", "property": "relaxed structure and formation energy", "method": {"name": "r²SCAN+U+rVV10 (U = 1.7 eV on Mn)", "program": "dft", "known_error": "On oxides and halides with a U in our tests, it missed measured formation enthalpies by 0.03 eV per atom and volumes by 2% on average. Its competing phases and elements may have used any of our builds. Put on one zero, their energies agreed within 0.13 meV per atom in nine of ten, but about one magnetic run in fifty ended in another state."}, "notes": ["A learned potential took the relaxation's first steps, and DFT finished it. No distortion of lower symmetry was looked for, except any that an order of spins or orbitals brings, so the crystal may be unstable against one.", "The hull is built from a list of measured and predicted phases of these elements, in the same method. Most of those were relaxed by a learned potential and then loosely by DFT, which in a few left the potential's cell as it was.", "The energies of the metals with a U, and of O₂, F₂ and Cl₂, each have a shift that is fitted to measured formation enthalpies.", "A label such as Cl1 counts that element's sites, in the structure's order.", "Our list of phases has no other structure of this formula, so none was compared.", "In our tests on five chlorides and bromides, the gap in r²SCAN with a U was up to 1.5 eV too narrow.", "r²SCAN+U+rVV10 can choose the wrong magnetic order, or give one to a crystal that really has none."], "structure": {"cell": {"a": 6.454, "b": 7.562, "c": 11.135, "beta": 123.82}, "sites": [["Sr", "4e", 0.2846, 0.1092, 0.7451], ["Mn", "2a", 0, 0, 0], ["Cl", "4e", 0.1395, 0.0307, 0.2562], ["Cl", "4e", 0.2144, 0.697, 0.0568], ["Cl", "4e", 0.3837, 0.1672, 0.0566]], "relaxed_in": "r²SCAN+U+rVV10 (U = 1.7 eV on Mn)", "before_relaxation": {"source": "a calculated one from the Alexandria database", "space_group": "P2_1/c", "cell": {"a": 6.672, "b": 7.606, "c": 11.41, "beta": 124.11}, "sites": [["Sr", "4e", 0.2823, 0.1076, 0.7464], ["Mn", "2a", 0, 0, 0], ["Cl", "4e", 0.1239, 0.0354, 0.249], ["Cl", "4e", 0.2175, 0.6989, 0.0602], ["Cl", "4e", 0.3755, 0.1641, 0.0592]]}}, "values": {"formation_energy_eV_per_atom": -2.447, "energy_above_hull_meV_per_atom": 3, "band_gap_eV": 4.36, "gap_is_direct": false, "least_direct_gap_eV": 4.39, "density_g_per_cm3": 3.26, "volume_Å3_per_atom": 25.09, "magnetic_order": "antiferromagnetic", "kind_of_order_is_decided_in_this_method": true, "net_moment_μB_per_formula_unit": 0.0, "dimensions_of_bonding": 3, "is_polar": false, "nearest_neighbours_Å": {"Mn–Cl": 2.48, "Sr–Cl": 2.9}, "neighbours": {"Sr": "8 Cl at 2.90 to 3.19 Å", "Mn": "6 Cl (2 at 2.48, 2 at 2.53 and 2 at 2.57 Å) [MnCl₆ octahedron, angles 86 to 94°]", "Cl1": "1 Mn at 2.48 Å and 2 Sr at 2.90 and 2.93 Å", "Cl2": "1 Mn at 2.57 Å and 3 Sr (1 at 2.98, 1 at 3.09 and 1 at 3.17 Å)", "Cl3": "1 Mn at 2.53 Å and 3 Sr (1 at 2.93, 1 at 3.03 and 1 at 3.19 Å)"}, "shortest_distances_of_other_pairs_Å": {"Sr–Mn": 3.74}, "lowest_mixture_of_other_formulas": [{"formula": "SrCl2", "space_group": "Pnma", "share_of_atoms": 0.667, "formation_energy_eV_per_atom": -2.857, "structure_is_by_analogy": true}, {"formula": "MnCl2", "space_group": "R-3m", "share_of_atoms": 0.333, "formation_energy_eV_per_atom": -1.635, "structure_is_from": "the Materials Project"}], "energy_above_that_mixture_meV_per_atom": 3}, "notes_on_the_results": {"notes": ["The lowest orders that were compared lie within 1 meV per magnetic atom of each other, so in this method the crystal would order only below about 10 K, if at all, unless other pairs of spins couple more strongly.", "Through its 8 Cl, Sr shares a face with 1 Mn, edges with 4 Sr and 2 Mn, and corners with 6 Sr and 1 Mn. Through its 6 Cl, Mn shares faces with 2 Sr, edges with 4 Sr, and corners with 2 Sr.", "The formation energy is relative to fcc Sr (ferromagnetic in r²SCAN+rVV10, unlike the real metal; the moments lower that metal by about 8 meV per Sr atom), Mn's fitted energy and Cl₂'s fitted energy.", "The SrCl₂ in the mixture lies 9 meV per atom below a measured form, which is in space group Fm-3m (COD 1541509).", "The relaxed crystal is itself among the listed phases, one from Alexandria.", "Occupations of the d shells' natural orbitals, out of 1 for each spin, with U = 1.7 eV on Mn: Mn, majority 1.00 × 4, 0.99 and minority 0.11, 0.09, 0.03 × 2, 0.02.", "The band gap is indirect, from the zone-boundary point k = (0.5, 0, −0.5) to the zone-boundary point k = (0.5, 0, 0). The least direct gap lies at the zone-boundary point k = (0.5, 0, −0.5). Here k is in the reciprocal axes of the conventional cell."]}, "run_times": {"relaxation_and_ground_state": ["The learned potential PET-OMat, first guess at the structure, which DFT may not use (18 atoms): 16 s on 4 vCPUs (Intel Xeon).", "r²SCAN+U+rVV10 single point, 10 runs (spin-polarised): from 13 s (18 atoms, 16 k-points, light settings) to 55 s (18 atoms, 96 k-points) on 4 vCPUs, summing to 4.2 min.", "r²SCAN+U+rVV10 single point (18 atoms, 96 k-points, spin-polarised): 3 s on one H100 GPU.", "r²SCAN+U+rVV10 relaxation (18 atoms, 24 k-points, spin-polarised, 5 steps): 51 s on 4 vCPUs (AMD EPYC 7R32).", "r²SCAN+U+rVV10 single point with band energies, 2 runs (18 atoms, 96 k-points, spin-polarised): 3 s (bands at 30 k-points) and 4 s (bands at 107 k-points) on one H100 GPU.", "r²SCAN+U+rVV10 single point with band energies (18 atoms, 96 k-points, bands at 59 k-points, spin-polarised): 22 s on 16 vCPUs (AMD EPYC).", "Together these used 27 vCPU-minutes and 11 s of an H100."]}}